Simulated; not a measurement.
{"formula": "Sr2Fe2O5", "space_group": "Pbcm", "property": "infrared spectrum", "method": {"name": "r²SCAN+U (U = 2.5 eV on Fe), from the harmonic vibrations at Γ and the Born charges, with those charges from Berry phases, and with the electronic permittivity in HSE06", "program": "dft", "known_error": "In our tests of r²SCAN on 200 measured infrared and Raman lines of 41 crystals, half of the frequencies were within 1.6% and nine in ten within 7%, soft ones worst, but no intensity was compared with a measurement; none of those tests was on a magnet."}, "notes": ["In our tests HSE06's electronic permittivity was 5% below the measured one in MnO, and 7 to 25% below PBEsol+U's in four oxides.", "By symmetry, the optical modes are 27Ag + 28B1g + 24B2g + 23B3g, seen in Raman spectra alone; 26B1u + 30B2u + 29B3u, seen in infrared spectra alone; and 26Au, seen in neither.", "Only a few kinds of bond are examined in naming a mode's motion, so it may also stretch others.", "The lines are at their harmonic, transverse frequencies. Stability away from Γ wasn't calculated. Intensities are areas, averaged over directions and for a mole of the formula as it's written. A relative one has the largest as 100, and is null where symmetry forbids the line. Brackets give the direction of the field that is absorbed. Only the main shares of the kinetic energy are given.", "The remaining notes are on the crystal's structure and ground state.", "In our tests on oxides, the gap in r²SCAN with a U missed measured ones by 0.5 eV on average, and was about as often too wide as too narrow.", "r²SCAN+U can choose the wrong magnetic order, or give one to a crystal that really has none."], "caution": "Some of these results are doubtful; see the notes after them.", "values": {"infrared_active_lines": 85, "strongest_line_cm-1": 303, "its_intensity_km_per_mol": 808, "total_intensity_km_per_mol": 7737, "highest_polar_longitudinal_frequency_cm-1": 715, "lines": [{"frequency_cm-1": 53, "symmetry": "Au", "relative_intensity": null, "raman_active": false, "kinetic_energy": "Sr 63%, Fe 24%"}, {"frequency_cm-1": 57, "symmetry": "B2g", "relative_intensity": null, "raman_active": true, "kinetic_energy": "Sr 58%, Fe 30%"}, {"frequency_cm-1": 59, "symmetry": "Au", "relative_intensity": null, "raman_active": false, "kinetic_energy": "Sr 63%, Fe 25%"}, {"frequency_cm-1": 61, "symmetry": "B1u (∥ c)", "relative_intensity": 0, "raman_active": false, "kinetic_energy": "Sr 59%, O 20%, Fe 20%"}, {"frequency_cm-1": 69, "symmetry": "B1g", "relative_intensity": null, "raman_active": true, "kinetic_energy": "Sr 53%, Fe 33%"}, {"frequency_cm-1": 69, "symmetry": "B3u (∥ a)", "relative_intensity": 0, "raman_active": false, "kinetic_energy": "Sr 53%, Fe 34%"}, {"frequency_cm-1": 82, "symmetry": "B2u (∥ b)", "relative_intensity": 0, "raman_active": false, "kinetic_energy": "Sr 53%, Fe 31%, O 16%"}, {"frequency_cm-1": 83, "symmetry": "Ag", "relative_intensity": null, "raman_active": true, "kinetic_energy": "Sr 57%, Fe 29%"}, {"frequency_cm-1": 94, "symmetry": "B1g", "relative_intensity": null, "raman_active": true, "kinetic_energy": "Sr 43%, Fe 38%, O 19%"}, {"frequency_cm-1": 94, "symmetry": "Ag", "relative_intensity": null, "raman_active": true, "kinetic_energy": "Sr 54%, Fe 31%, O 15%"}, {"frequency_cm-1": 95, "symmetry": "B1u (∥ c)", "relative_intensity": 0, "raman_active": false, "kinetic_energy": "Sr 84%"}, {"frequency_cm-1": 96, "symmetry": "B3g", "relative_intensity": null, "raman_active": true, "kinetic_energy": "Sr 83%"}, {"frequency_cm-1": 99, "symmetry": "B2u (∥ b)", "relative_intensity": 0, "raman_active": false, "kinetic_energy": "Sr 50%, Fe 28%, O 22%"}, {"frequency_cm-1": 101, "symmetry": "B2g", "relative_intensity": null, "raman_active": true, "kinetic_energy": "Sr 74%"}, {"frequency_cm-1": 102, "symmetry": "Au", "relative_intensity": null, "raman_active": false, "kinetic_energy": "Sr 68%, O 17%, Fe 15%"}, {"frequency_cm-1": 104, "symmetry": "B3u (∥ a)", "relative_intensity": 5, "raman_active": false, "kinetic_energy": "Sr 45%, Fe 38%, O 17%"}, {"frequency_cm-1": 105, "symmetry": "B1g", "relative_intensity": null, "raman_active": true, "kinetic_energy": "Sr 55%, Fe 33%"}, {"frequency_cm-1": 107, "symmetry": "B2g", "relative_intensity": null, "raman_active": true, "kinetic_energy": "Sr 75%"}, {"frequency_cm-1": 108, "symmetry": "Ag", "relative_intensity": null, "raman_active": true, "kinetic_energy": "Sr 39%, Fe 38%, O 24%"}, {"frequency_cm-1": 112, "symmetry": "B1u (∥ c)", "relative_intensity": 0, "raman_active": false, "kinetic_energy": "Sr 46%, Fe 36%, O 19%"}, {"frequency_cm-1": 113, "symmetry": "Au", "relative_intensity": null, "raman_active": false, "kinetic_energy": "Sr 63%, Fe 20%, O 17%"}, {"frequency_cm-1": 114, "symmetry": "B2u (∥ b)", "relative_intensity": 0, "raman_active": false, "kinetic_energy": "Sr 84%"}, {"frequency_cm-1": 115, "symmetry": "B3u (∥ a)", "relative_intensity": 1, "raman_active": false, "kinetic_energy": "Sr 86%"}, {"frequency_cm-1": 117, "symmetry": "B3u (∥ a)", "relative_intensity": 8, "raman_active": false, "kinetic_energy": "Fe 45%, Sr 33%, O 22%"}, {"frequency_cm-1": 117, "symmetry": "B2g", "relative_intensity": null, "raman_active": true, "kinetic_energy": "Sr 76%"}, {"frequency_cm-1": 119, "symmetry": "Au", "relative_intensity": null, "raman_active": false, "kinetic_energy": "Sr 84%"}, {"frequency_cm-1": 119, "symmetry": "B1g", "relative_intensity": null, "raman_active": true, "kinetic_energy": "Sr 50%, Fe 32%, O 18%"}, {"frequency_cm-1": 120, "symmetry": "B1u (∥ c)", "relative_intensity": 0, "raman_active": false, "kinetic_energy": "Sr 69%, Fe 22%"}, {"frequency_cm-1": 120, "symmetry": "B3g", "relative_intensity": null, "raman_active": true, "kinetic_energy": "Sr 93%"}, {"frequency_cm-1": 121, "symmetry": "Ag", "relative_intensity": null, "raman_active": true, "kinetic_energy": "Sr 93%"}, {"frequency_cm-1": 121, "symmetry": "B2g", "relative_intensity": null, "raman_active": true, "kinetic_energy": "Sr 83%, O 15%"}, {"frequency_cm-1": 122, "symmetry": "B2u (∥ b)", "relative_intensity": 0, "raman_active": false, "kinetic_energy": "Sr 66%, Fe 24%"}, {"frequency_cm-1": 123, "symmetry": "B3g", "relative_intensity": null, "raman_active": true, "kinetic_energy": "Sr 92%"}, {"frequency_cm-1": 125, "symmetry": "B1g", "relative_intensity": null, "raman_active": true, "kinetic_energy": "Sr 84%"}, {"frequency_cm-1": 130, "symmetry": "B1u (∥ c)", "relative_intensity": 15, "raman_active": false, "kinetic_energy": "Sr 57%, Fe 35%"}, {"frequency_cm-1": 131, "symmetry": "B2u (∥ b)", "relative_intensity": 1, "raman_active": false, "kinetic_energy": "Sr 59%, Fe 32%"}, {"frequency_cm-1": 132, "symmetry": "B1u (∥ c)", "relative_intensity": 13, "raman_active": false, "kinetic_energy": "Sr 56%, Fe 37%"}, {"frequency_cm-1": 134, "symmetry": "B3g", "relative_intensity": null, "raman_active": true, "kinetic_energy": "Sr 55%, Fe 27%, O 18%"}, {"frequency_cm-1": 135, "symmetry": "B2u (∥ b)", "relative_intensity": 0, "raman_active": false, "kinetic_energy": "Fe 49%, Sr 26%, O 25%"}, {"frequency_cm-1": 136, "symmetry": "Ag", "relative_intensity": null, "raman_active": true, "kinetic_energy": "Sr 47%, O 29%, Fe 24%"}, {"frequency_cm-1": 138, "symmetry": "B2g", "relative_intensity": null, "raman_active": true, "kinetic_energy": "Sr 62%, Fe 21%, O 17%"}, {"frequency_cm-1": 140, "symmetry": "Au", "relative_intensity": null, "raman_active": false, "kinetic_energy": "Sr 65%, Fe 19%, O 16%"}, {"frequency_cm-1": 141, "symmetry": "B3u (∥ a)", "relative_intensity": 1, "raman_active": false, "kinetic_energy": "Sr 79%"}, {"frequency_cm-1": 141, "symmetry": "B1g", "relative_intensity": null, "raman_active": true, "kinetic_energy": "Sr 79%"}, {"frequency_cm-1": 146, "symmetry": "B1u (∥ c)", "relative_intensity": 16, "raman_active": false, "kinetic_energy": "Sr 55%, Fe 39%"}, {"frequency_cm-1": 149, "symmetry": "B2u (∥ b)", "relative_intensity": 0, "raman_active": false, "kinetic_energy": "Fe 63%, O 19%, Sr 18%"}, {"frequency_cm-1": 153, "symmetry": "Au", "relative_intensity": null, "raman_active": false, "kinetic_energy": "Sr 44%, Fe 30%, O 26%"}, {"frequency_cm-1": 153, "symmetry": "B3g", "relative_intensity": null, "raman_active": true, "kinetic_energy": "Sr 73%, O 27%"}, {"frequency_cm-1": 154, "symmetry": "B3u (∥ a)", "relative_intensity": 12, "raman_active": false, "kinetic_energy": "Sr 46%, O 29%, Fe 25%"}, {"frequency_cm-1": 156, "symmetry": "Ag", "relative_intensity": null, "raman_active": true, "kinetic_energy": "Sr 61%, Fe 29%"}, {"frequency_cm-1": 156, "symmetry": "B2g", "relative_intensity": null, "raman_active": true, "kinetic_energy": "Sr 40%, Fe 38%, O 23%"}, {"frequency_cm-1": 157, "symmetry": "B1g", "relative_intensity": null, "raman_active": true, "kinetic_energy": "Sr 46%, Fe 30%, O 24%"}, {"frequency_cm-1": 157, "symmetry": "B3g", "relative_intensity": null, "raman_active": true, "kinetic_energy": "Sr 98%"}, {"frequency_cm-1": 160, "symmetry": "B2u (∥ b)", "relative_intensity": 0, "raman_active": false, "kinetic_energy": "Fe 45%, Sr 43%"}, {"frequency_cm-1": 169, "symmetry": "B3u (∥ a)", "relative_intensity": 2, "raman_active": false, "kinetic_energy": "Sr 42%, Fe 39%, O 19%"}, {"frequency_cm-1": 170, "symmetry": "B2u (∥ b)", "relative_intensity": 3, "raman_active": false, "kinetic_energy": "Fe 63%, O 19%, Sr 18%"}, {"frequency_cm-1": 170, "symmetry": "Ag", "relative_intensity": null, "raman_active": true, "kinetic_energy": "O 61%, Fe 22%, Sr 18%"}, {"frequency_cm-1": 170, "symmetry": "B1g", "relative_intensity": null, "raman_active": true, "kinetic_energy": "Fe 36%, Sr 35%, O 29%"}, {"frequency_cm-1": 173, "symmetry": "B3g", "relative_intensity": null, "raman_active": true, "kinetic_energy": "O 57%, Fe 28%"}, {"frequency_cm-1": 177, "symmetry": "Au", "relative_intensity": null, "raman_active": false, "kinetic_energy": "O 37%, Fe 32%, Sr 31%"}, {"frequency_cm-1": 178, "symmetry": "Ag", "relative_intensity": null, "raman_active": true, "kinetic_energy": "Sr 61%, O 29%"}, {"frequency_cm-1": 179, "symmetry": "B2g", "relative_intensity": null, "raman_active": true, "kinetic_energy": "O 40%, Sr 31%, Fe 29%"}, {"frequency_cm-1": 181, "symmetry": "B1g", "relative_intensity": null, "raman_active": true, "kinetic_energy": "O 53%, Fe 25%, Sr 23%"}, {"frequency_cm-1": 184, "symmetry": "Au", "relative_intensity": null, "raman_active": false, "kinetic_energy": "O 38%, Fe 36%, Sr 26%"}, {"frequency_cm-1": 184, "symmetry": "B1u (∥ c)", "relative_intensity": 0, "raman_active": false, "kinetic_energy": "O 54%, Fe 42%"}, {"frequency_cm-1": 184, "symmetry": "B2u (∥ b)", "relative_intensity": 2, "raman_active": false, "kinetic_energy": "O 53%, Fe 25%, Sr 22%"}, {"frequency_cm-1": 185, "symmetry": "B3u (∥ a)", "relative_intensity": 6, "raman_active": false, "kinetic_energy": "Fe 42%, Sr 35%, O 23%"}, {"frequency_cm-1": 192, "symmetry": "B3u (∥ a)", "relative_intensity": 0, "raman_active": false, "kinetic_energy": "Fe 47%, Sr 37%, O 16%"}, {"frequency_cm-1": 192, "symmetry": "B1g", "relative_intensity": null, "raman_active": true, "kinetic_energy": "Fe 44%, Sr 42%"}, {"frequency_cm-1": 196, "symmetry": "Ag", "relative_intensity": null, "raman_active": true, "kinetic_energy": "Sr 69%, O 20%"}, {"frequency_cm-1": 199, "symmetry": "B1u (∥ c)", "relative_intensity": 0, "raman_active": false, "kinetic_energy": "Fe 52%, Sr 33%, O 15%"}, {"frequency_cm-1": 200, "symmetry": "B1g", "relative_intensity": null, "raman_active": true, "kinetic_energy": "Sr 37%, Fe 36%, O 27%"}, {"frequency_cm-1": 201, "symmetry": "B3u (∥ a)", "relative_intensity": 0, "raman_active": false, "kinetic_energy": "O 59%, Fe 31%"}, {"frequency_cm-1": 201, "symmetry": "B2g", "relative_intensity": null, "raman_active": true, "kinetic_energy": "O 65%, Sr 20%"}, {"frequency_cm-1": 202, "symmetry": "B2u (∥ b)", "relative_intensity": 11, "raman_active": false, "kinetic_energy": "Fe 48%, Sr 40%"}, {"frequency_cm-1": 202, "symmetry": "B1u (∥ c)", "relative_intensity": 40, "raman_active": false, "kinetic_energy": "O 58%, Sr 25%, Fe 17%"}, {"frequency_cm-1": 203, "symmetry": "B3g", "relative_intensity": null, "raman_active": true, "kinetic_energy": "O 59%, Fe 30%"}, {"frequency_cm-1": 206, "symmetry": "B1u (∥ c)", "relative_intensity": 0, "raman_active": false, "kinetic_energy": "O 55%, Fe 39%"}, {"frequency_cm-1": 206, "symmetry": "B2u (∥ b)", "relative_intensity": 0, "raman_active": false, "kinetic_energy": "O 39%, Sr 32%, Fe 30%"}, {"frequency_cm-1": 207, "symmetry": "Au", "relative_intensity": null, "raman_active": false, "kinetic_energy": "O 55%, Fe 32%"}, {"frequency_cm-1": 208, "symmetry": "B3u (∥ a)", "relative_intensity": 5, "raman_active": false, "kinetic_energy": "Fe 49%, Sr 28%, O 24%"}, {"frequency_cm-1": 211, "symmetry": "B3g", "relative_intensity": null, "raman_active": true, "kinetic_energy": "O 80%"}, {"frequency_cm-1": 212, "symmetry": "B1u (∥ c)", "relative_intensity": 18, "raman_active": false, "kinetic_energy": "O 51%, Fe 26%, Sr 24%"}, {"frequency_cm-1": 216, "symmetry": "Ag", "relative_intensity": null, "raman_active": true, "kinetic_energy": "Sr 60%, O 24%, Fe 16%"}, {"frequency_cm-1": 216, "symmetry": "B2g", "relative_intensity": null, "raman_active": true, "kinetic_energy": "O 52%, Fe 28%, Sr 20%"}, {"frequency_cm-1": 222, "symmetry": "B1g", "relative_intensity": null, "raman_active": true, "kinetic_energy": "O 96%"}, {"frequency_cm-1": 222, "symmetry": "B2g", "relative_intensity": null, "raman_active": true, "kinetic_energy": "O 93%"}, {"frequency_cm-1": 229, "symmetry": "Au", "relative_intensity": null, "raman_active": false, "kinetic_energy": "O 65%, Fe 28%"}, {"frequency_cm-1": 232, "symmetry": "B2g", "relative_intensity": null, "raman_active": true, "kinetic_energy": "O 80%"}, {"frequency_cm-1": 234, "symmetry": "B2u (∥ b)", "relative_intensity": 0, "raman_active": false, "kinetic_energy": "O 46%, Fe 43%"}, {"frequency_cm-1": 235, "symmetry": "Ag", "relative_intensity": null, "raman_active": true, "kinetic_energy": "O 40%, Fe 38%, Sr 22%"}, {"frequency_cm-1": 236, "symmetry": "B3g", "relative_intensity": null, "raman_active": true, "kinetic_energy": "O 56%, Sr 25%, Fe 20%"}, {"frequency_cm-1": 240, "symmetry": "B1g", "relative_intensity": null, "raman_active": true, "kinetic_energy": "O 79%"}, {"frequency_cm-1": 244, "symmetry": "Au", "relative_intensity": null, "raman_active": false, "kinetic_energy": "O 48%, Fe 37%"}, {"frequency_cm-1": 245, "symmetry": "B3u (∥ a)", "relative_intensity": 8, "raman_active": false, "kinetic_energy": "O 65%, Fe 22%"}, {"frequency_cm-1": 255, "symmetry": "B2g", "relative_intensity": null, "raman_active": true, "kinetic_energy": "Fe 46%, O 31%, Sr 22%"}, {"frequency_cm-1": 256, "symmetry": "Au", "relative_intensity": null, "raman_active": false, "kinetic_energy": "Fe 47%, O 32%, Sr 21%"}, {"frequency_cm-1": 260, "symmetry": "B3g", "relative_intensity": null, "raman_active": true, "kinetic_energy": "O 61%, Fe 22%, Sr 18%"}, {"frequency_cm-1": 261, "symmetry": "B1u (∥ c)", "relative_intensity": 4, "raman_active": false, "kinetic_energy": "O 74%, Fe 20%"}, {"frequency_cm-1": 263, "symmetry": "B2u (∥ b)", "relative_intensity": 11, "raman_active": false, "kinetic_energy": "O 62%, Fe 33%"}, {"frequency_cm-1": 265, "symmetry": "Ag", "relative_intensity": null, "raman_active": true, "kinetic_energy": "O 61%, Fe 33%"}, {"frequency_cm-1": 266, "symmetry": "Au", "relative_intensity": null, "raman_active": false, "kinetic_energy": "O 61%, Fe 28%"}, {"frequency_cm-1": 267, "symmetry": "B2g", "relative_intensity": null, "raman_active": true, "kinetic_energy": "O 64%, Fe 25%"}, {"frequency_cm-1": 269, "symmetry": "B3g", "relative_intensity": null, "raman_active": true, "kinetic_energy": "O 82%"}, {"frequency_cm-1": 270, "symmetry": "B1u (∥ c)", "relative_intensity": 0, "raman_active": false, "kinetic_energy": "O 88%"}, {"frequency_cm-1": 270, "symmetry": "B1g", "relative_intensity": null, "raman_active": true, "kinetic_energy": "Fe 56%, O 29%"}, {"frequency_cm-1": 270, "symmetry": "B3u (∥ a)", "relative_intensity": 16, "raman_active": false, "kinetic_energy": "Fe 55%, O 31%"}, {"frequency_cm-1": 275, "symmetry": "Ag", "relative_intensity": null, "raman_active": true, "kinetic_energy": "O 89%"}, {"frequency_cm-1": 278, "symmetry": "B3u (∥ a)", "relative_intensity": 21, "raman_active": false, "kinetic_energy": "O 58%, Fe 32%"}, {"frequency_cm-1": 280, "symmetry": "B1g", "relative_intensity": null, "raman_active": true, "kinetic_energy": "O 63%, Fe 28%"}, {"frequency_cm-1": 282, "symmetry": "B2u (∥ b)", "relative_intensity": 57, "raman_active": false, "kinetic_energy": "O 79%, Fe 19%"}, {"frequency_cm-1": 283, "symmetry": "B3g", "relative_intensity": null, "raman_active": true, "kinetic_energy": "O 73%, Fe 24%"}, {"frequency_cm-1": 284, "symmetry": "B1u (∥ c)", "relative_intensity": 0, "raman_active": false, "kinetic_energy": "O 64%, Fe 34%"}, {"frequency_cm-1": 286, "symmetry": "B1g", "relative_intensity": null, "raman_active": true, "kinetic_energy": "O 52%, Fe 39%"}, {"frequency_cm-1": 288, "symmetry": "B3u (∥ a)", "relative_intensity": 4, "raman_active": false, "kinetic_energy": "O 81%, Fe 18%"}, {"frequency_cm-1": 289, "symmetry": "Ag", "relative_intensity": null, "raman_active": true, "kinetic_energy": "O 84%"}, {"frequency_cm-1": 290, "symmetry": "Au", "relative_intensity": null, "raman_active": false, "kinetic_energy": "O 97%"}, {"frequency_cm-1": 291, "symmetry": "B2u (∥ b)", "relative_intensity": 48, "raman_active": false, "kinetic_energy": "O 66%, Fe 32%"}, {"frequency_cm-1": 296, "symmetry": "Ag", "relative_intensity": null, "raman_active": true, "kinetic_energy": "O 74%, Fe 23%"}, {"frequency_cm-1": 298, "symmetry": "B3u (∥ a)", "relative_intensity": 0, "raman_active": false, "kinetic_energy": "O 52%, Fe 47%"}, {"frequency_cm-1": 303, "symmetry": "Au", "relative_intensity": null, "raman_active": false, "kinetic_energy": "O 80%, Fe 19%"}, {"frequency_cm-1": 303, "symmetry": "B3u (∥ a)", "relative_intensity": 100, "raman_active": false, "kinetic_energy": "O 80%, Fe 18%"}, {"frequency_cm-1": 305, "symmetry": "B2g", "relative_intensity": null, "raman_active": true, "kinetic_energy": "O 62%, Fe 33%"}, {"frequency_cm-1": 306, "symmetry": "Au", "relative_intensity": null, "raman_active": false, "kinetic_energy": "O 63%, Fe 32%"}, {"frequency_cm-1": 308, "symmetry": "B2u (∥ b)", "relative_intensity": 0, "raman_active": false, "kinetic_energy": "O 52%, Fe 45%"}, {"frequency_cm-1": 311, "symmetry": "B1u (∥ c)", "relative_intensity": 0, "raman_active": false, "kinetic_energy": "O 82%, Fe 17%"}, {"frequency_cm-1": 312, "symmetry": "B2u (∥ b)", "relative_intensity": 57, "raman_active": false, "kinetic_energy": "O 87%"}, {"frequency_cm-1": 313, "symmetry": "B3g", "relative_intensity": null, "raman_active": true, "kinetic_energy": "Fe 57%, O 40%"}, {"frequency_cm-1": 314, "symmetry": "B1u (∥ c)", "relative_intensity": 0, "raman_active": false, "kinetic_energy": "Fe 51%, O 47%"}, {"frequency_cm-1": 314, "symmetry": "B1g", "relative_intensity": null, "raman_active": true, "kinetic_energy": "O 85%"}, {"frequency_cm-1": 315, "symmetry": "B3u (∥ a)", "relative_intensity": 0, "raman_active": false, "kinetic_energy": "O 87%"}, {"frequency_cm-1": 320, "symmetry": "Ag", "relative_intensity": null, "raman_active": true, "kinetic_energy": "Fe 57%, O 38%"}, {"frequency_cm-1": 320, "symmetry": "B2u (∥ b)", "relative_intensity": 4, "raman_active": false, "kinetic_energy": "Fe 57%, O 38%"}, {"frequency_cm-1": 326, "symmetry": "B3g", "relative_intensity": null, "raman_active": true, "kinetic_energy": "O 93%"}, {"frequency_cm-1": 327, "symmetry": "B1u (∥ c)", "relative_intensity": 2, "raman_active": false, "kinetic_energy": "O 91%"}, {"frequency_cm-1": 333, "symmetry": "Ag", "relative_intensity": null, "raman_active": true, "kinetic_energy": "O 91%"}, {"frequency_cm-1": 335, "symmetry": "B2u (∥ b)", "relative_intensity": 3, "raman_active": false, "kinetic_energy": "O 93%"}, {"frequency_cm-1": 335, "symmetry": "B1u (∥ c)", "relative_intensity": 86, "raman_active": false, "kinetic_energy": "O 49%, Fe 46%"}, {"frequency_cm-1": 340, "symmetry": "B2g", "relative_intensity": null, "raman_active": true, "kinetic_energy": "O 97%"}, {"frequency_cm-1": 348, "symmetry": "B3g", "relative_intensity": null, "raman_active": true, "kinetic_energy": "O 96%"}, {"frequency_cm-1": 353, "symmetry": "Au", "relative_intensity": null, "raman_active": false, "kinetic_energy": "Fe 67%, O 24%"}, {"frequency_cm-1": 354, "symmetry": "Au", "relative_intensity": null, "raman_active": false, "kinetic_energy": "O 79%, Fe 16%"}, {"frequency_cm-1": 356, "symmetry": "B2g", "relative_intensity": null, "raman_active": true, "kinetic_energy": "O 89%"}, {"frequency_cm-1": 356, "symmetry": "B1g", "relative_intensity": null, "raman_active": true, "kinetic_energy": "O 95%"}, {"frequency_cm-1": 358, "symmetry": "Ag", "relative_intensity": null, "raman_active": true, "kinetic_energy": "O 92%"}, {"frequency_cm-1": 362, "symmetry": "B3u (∥ a)", "relative_intensity": 0, "raman_active": false, "kinetic_energy": "Fe 66%, O 25%"}, {"frequency_cm-1": 362, "symmetry": "B1u (∥ c)", "relative_intensity": 42, "raman_active": false, "kinetic_energy": "Fe 48%, O 46%"}, {"frequency_cm-1": 364, "symmetry": "B2u (∥ b)", "relative_intensity": 0, "raman_active": false, "kinetic_energy": "Fe 58%, O 35%"}, {"frequency_cm-1": 377, "symmetry": "B2u (∥ b)", "relative_intensity": 0, "raman_active": false, "kinetic_energy": "O 68%, Fe 32%"}, {"frequency_cm-1": 378, "symmetry": "Ag", "relative_intensity": null, "raman_active": true, "kinetic_energy": "O 71%, Fe 28%"}, {"frequency_cm-1": 383, "symmetry": "B1g", "relative_intensity": null, "raman_active": true, "kinetic_energy": "O 69%, Fe 31%"}, {"frequency_cm-1": 383, "symmetry": "B3u (∥ a)", "relative_intensity": 12, "raman_active": false, "kinetic_energy": "O 66%, Fe 33%"}, {"frequency_cm-1": 384, "symmetry": "B1g", "relative_intensity": null, "raman_active": true, "kinetic_energy": "O 86%"}, {"frequency_cm-1": 384, "symmetry": "B3u (∥ a)", "relative_intensity": 5, "raman_active": false, "kinetic_energy": "O 86%"}, {"frequency_cm-1": 387, "symmetry": "B3g", "relative_intensity": null, "raman_active": true, "kinetic_energy": "O 96%"}, {"frequency_cm-1": 390, "symmetry": "B1u (∥ c)", "relative_intensity": 0, "raman_active": false, "kinetic_energy": "O 97%"}, {"frequency_cm-1": 390, "symmetry": "B2g", "relative_intensity": null, "raman_active": true, "kinetic_energy": "O 99%", "motion": "stretches Fe–O"}, {"frequency_cm-1": 391, "symmetry": "Au", "relative_intensity": null, "raman_active": false, "kinetic_energy": "O 94%"}, {"frequency_cm-1": 392, "symmetry": "B2g", "relative_intensity": null, "raman_active": true, "kinetic_energy": "O 98%"}, {"frequency_cm-1": 392, "symmetry": "B1g", "relative_intensity": null, "raman_active": true, "kinetic_energy": "O 97%", "motion": "stretches Fe–O"}, {"frequency_cm-1": 416, "symmetry": "Au", "relative_intensity": null, "raman_active": false, "kinetic_energy": "O 91%"}, {"frequency_cm-1": 417, "symmetry": "B2g", "relative_intensity": null, "raman_active": true, "kinetic_energy": "O 92%"}, {"frequency_cm-1": 422, "symmetry": "Ag", "relative_intensity": null, "raman_active": true, "kinetic_energy": "O 66%, Fe 34%"}, {"frequency_cm-1": 428, "symmetry": "B2u (∥ b)", "relative_intensity": 12, "raman_active": false, "kinetic_energy": "O 64%, Fe 36%", "motion": "stretches Fe–O"}, {"frequency_cm-1": 429, "symmetry": "B3g", "relative_intensity": null, "raman_active": true, "kinetic_energy": "O 95%"}, {"frequency_cm-1": 430, "symmetry": "B1u (∥ c)", "relative_intensity": 2, "raman_active": false, "kinetic_energy": "O 95%"}, {"frequency_cm-1": 436, "symmetry": "B3u (∥ a)", "relative_intensity": 0, "raman_active": false, "kinetic_energy": "O 75%, Fe 24%"}, {"frequency_cm-1": 436, "symmetry": "B1g", "relative_intensity": null, "raman_active": true, "kinetic_energy": "O 75%, Fe 24%"}, {"frequency_cm-1": 444, "symmetry": "B2u (∥ b)", "relative_intensity": 0, "raman_active": false, "kinetic_energy": "O 98%", "motion": "stretches Fe–O"}, {"frequency_cm-1": 444, "symmetry": "B3g", "relative_intensity": null, "raman_active": true, "kinetic_energy": "O 98%", "motion": "stretches Fe–O"}, {"frequency_cm-1": 444, "symmetry": "Ag", "relative_intensity": null, "raman_active": true, "kinetic_energy": "O 99%", "motion": "stretches Fe–O"}, {"frequency_cm-1": 445, "symmetry": "B1u (∥ c)", "relative_intensity": 0, "raman_active": false, "kinetic_energy": "O 98%", "motion": "stretches Fe–O"}, {"frequency_cm-1": 465, "symmetry": "B2u (∥ b)", "relative_intensity": 0, "raman_active": false, "kinetic_energy": "O 82%"}, {"frequency_cm-1": 465, "symmetry": "B1g", "relative_intensity": null, "raman_active": true, "kinetic_energy": "O 84%"}, {"frequency_cm-1": 465, "symmetry": "B3u (∥ a)", "relative_intensity": 0, "raman_active": false, "kinetic_energy": "O 84%"}, {"frequency_cm-1": 467, "symmetry": "B2g", "relative_intensity": null, "raman_active": true, "kinetic_energy": "O 89%"}, {"frequency_cm-1": 467, "symmetry": "Au", "relative_intensity": null, "raman_active": false, "kinetic_energy": "O 89%"}, {"frequency_cm-1": 480, "symmetry": "B3g", "relative_intensity": null, "raman_active": true, "kinetic_energy": "O 100%"}, {"frequency_cm-1": 483, "symmetry": "Ag", "relative_intensity": null, "raman_active": true, "kinetic_energy": "O 97%"}, {"frequency_cm-1": 504, "symmetry": "Au", "relative_intensity": null, "raman_active": false, "kinetic_energy": "O 97%", "motion": "stretches Fe–O"}, {"frequency_cm-1": 505, "symmetry": "B3u (∥ a)", "relative_intensity": 49, "raman_active": false, "kinetic_energy": "O 97%", "motion": "stretches Fe–O"}, {"frequency_cm-1": 526, "symmetry": "Ag", "relative_intensity": null, "raman_active": true, "kinetic_energy": "O 90%", "motion": "stretches Fe–O"}, {"frequency_cm-1": 528, "symmetry": "B2u (∥ b)", "relative_intensity": 88, "raman_active": false, "kinetic_energy": "O 95%", "motion": "stretches Fe–O"}, {"frequency_cm-1": 532, "symmetry": "B1u (∥ c)", "relative_intensity": 0, "raman_active": false, "kinetic_energy": "O 96%", "motion": "stretches Fe–O"}, {"frequency_cm-1": 552, "symmetry": "B3g", "relative_intensity": null, "raman_active": true, "kinetic_energy": "O 79%, Fe 21%", "motion": "stretches Fe–O"}, {"frequency_cm-1": 554, "symmetry": "B2g", "relative_intensity": null, "raman_active": true, "kinetic_energy": "O 82%, Fe 18%", "motion": "stretches Fe–O"}, {"frequency_cm-1": 555, "symmetry": "Au", "relative_intensity": null, "raman_active": false, "kinetic_energy": "O 83%, Fe 17%", "motion": "stretches Fe–O"}, {"frequency_cm-1": 557, "symmetry": "B2u (∥ b)", "relative_intensity": 9, "raman_active": false, "kinetic_energy": "O 90%", "motion": "stretches Fe–O"}, {"frequency_cm-1": 557, "symmetry": "B1g", "relative_intensity": null, "raman_active": true, "kinetic_energy": "O 90%", "motion": "stretches Fe–O"}, {"frequency_cm-1": 557, "symmetry": "B3u (∥ a)", "relative_intensity": 0, "raman_active": false, "kinetic_energy": "O 90%", "motion": "stretches Fe–O"}, {"frequency_cm-1": 594, "symmetry": "B1u (∥ c)", "relative_intensity": 0, "raman_active": false, "kinetic_energy": "O 74%, Fe 26%", "motion": "stretches Fe–O"}, {"frequency_cm-1": 597, "symmetry": "B2u (∥ b)", "relative_intensity": 0, "raman_active": false, "kinetic_energy": "O 87%", "motion": "stretches Fe–O"}, {"frequency_cm-1": 597, "symmetry": "Ag", "relative_intensity": null, "raman_active": true, "kinetic_energy": "O 87%", "motion": "stretches Fe–O"}, {"frequency_cm-1": 597, "symmetry": "B1g", "relative_intensity": null, "raman_active": true, "kinetic_energy": "O 87%", "motion": "stretches Fe–O"}, {"frequency_cm-1": 597, "symmetry": "B3u (∥ a)", "relative_intensity": 54, "raman_active": false, "kinetic_energy": "O 87%", "motion": "stretches Fe–O"}, {"frequency_cm-1": 607, "symmetry": "Au", "relative_intensity": null, "raman_active": false, "kinetic_energy": "O 76%, Fe 24%", "motion": "stretches Fe–O"}, {"frequency_cm-1": 608, "symmetry": "B2g", "relative_intensity": null, "raman_active": true, "kinetic_energy": "O 76%, Fe 24%", "motion": "stretches Fe–O"}, {"frequency_cm-1": 626, "symmetry": "B1u (∥ c)", "relative_intensity": 96, "raman_active": false, "kinetic_energy": "O 74%, Fe 26%", "motion": "stretches Fe–O"}, {"frequency_cm-1": 633, "symmetry": "B3u (∥ a)", "relative_intensity": 1, "raman_active": false, "kinetic_energy": "O 92%", "motion": "stretches Fe–O"}, {"frequency_cm-1": 634, "symmetry": "B1g", "relative_intensity": null, "raman_active": true, "kinetic_energy": "O 92%", "motion": "stretches Fe–O"}, {"frequency_cm-1": 651, "symmetry": "Ag", "relative_intensity": null, "raman_active": true, "kinetic_energy": "O 96%", "motion": "stretches Fe–O"}, {"frequency_cm-1": 652, "symmetry": "B2u (∥ b)", "relative_intensity": 0, "raman_active": false, "kinetic_energy": "O 95%", "motion": "stretches Fe–O"}, {"frequency_cm-1": 667, "symmetry": "Ag", "relative_intensity": null, "raman_active": true, "kinetic_energy": "O 97%", "motion": "stretches Fe–O"}, {"frequency_cm-1": 669, "symmetry": "B1g", "relative_intensity": null, "raman_active": true, "kinetic_energy": "O 94%", "motion": "stretches Fe–O"}, {"frequency_cm-1": 669, "symmetry": "B3u (∥ a)", "relative_intensity": 0, "raman_active": false, "kinetic_energy": "O 94%", "motion": "stretches Fe–O"}, {"frequency_cm-1": 682, "symmetry": "B3g", "relative_intensity": null, "raman_active": true, "kinetic_energy": "O 94%", "motion": "stretches Fe–O"}, {"frequency_cm-1": 685, "symmetry": "B2g", "relative_intensity": null, "raman_active": true, "kinetic_energy": "O 86%", "motion": "stretches Fe–O"}, {"frequency_cm-1": 686, "symmetry": "Au", "relative_intensity": null, "raman_active": false, "kinetic_energy": "O 86%", "motion": "stretches Fe–O"}, {"frequency_cm-1": 694, "symmetry": "B2u (∥ b)", "relative_intensity": 2, "raman_active": false, "kinetic_energy": "O 98%", "motion": "stretches Fe–O"}, {"frequency_cm-1": 694, "symmetry": "Ag", "relative_intensity": null, "raman_active": true, "kinetic_energy": "O 98%", "motion": "stretches Fe–O"}, {"frequency_cm-1": 701, "symmetry": "B3u (∥ a)", "relative_intensity": 0, "raman_active": false, "kinetic_energy": "O 97%", "motion": "stretches Fe–O"}, {"frequency_cm-1": 701, "symmetry": "B1g", "relative_intensity": null, "raman_active": true, "kinetic_energy": "O 97%", "motion": "stretches Fe–O"}, {"frequency_cm-1": 705, "symmetry": "B3g", "relative_intensity": null, "raman_active": true, "kinetic_energy": "O 76%, Fe 24%", "motion": "stretches Fe–O"}]}, "structure": {"cell": {"a": 5.545, "b": 11.409, "c": 15.475}, "sites": [["Sr", "8e", 0.005, 0.2415, 0.1086], ["Sr", "8e", 0.4937, 0.0084, 0.1087], ["Fe", "4a", 0, 0, 0], ["Fe", "4c", 0.4997, 0.25, 0], ["Fe", "4d", 0.0406, 0.4657, 0.25], ["Fe", "4d", 0.459, 0.7843, 0.25], ["O", "4d", 0.1246, 0.8199, 0.25], ["O", "4d", 0.375, 0.43, 0.25], ["O", "8e", 0.0156, 0.0254, 0.1397], ["O", "8e", 0.2507, 0.1243, 0.5103], ["O", "8e", 0.2493, 0.6256, 0.5065], ["O", "8e", 0.488, 0.2245, 0.1396]], "relaxed_in": "r²SCAN+U (U = 2.5 eV on Fe)", "starting_structure": "a calculated one from the Materials Project"}, "ground_state": {"method": "r²SCAN+U", "program": "dft", "energy_above_hull_meV_per_atom": 0, "magnetic_order": "ferrimagnetic"}, "notes_on_the_results": {"notes": ["The second strongest line, at 626 cm⁻¹, is 96% as strong as the strongest, so a small error could make them change places.", "The Born charges, as means over directions and each element's atoms, are 2.47 for Sr, 3.50 for Fe and −2.39 for O. A line's dipole needn't follow from the mean Born charges, since their principal values run from 2.00 to 4.52 for Fe and from −3.90 to −1.49 for O.", "The remaining notes are on the crystal's structure and ground state.", "Its opposed Fe moments are equal, as in an antiferromagnet, and it counts as ferrimagnetic only because no symmetry relates their sites."]}, "run_times": {"this_property": ["r²SCAN+U finite-difference Γ-point phonons with their ground state (72 atoms, 16 k-points, spin-polarised): 57 min on 16 vCPUs (Intel Xeon).", "r²SCAN+U single point with Berry-phase polarisation, 59 runs (72 atoms, 36 k-points, spin-polarised): 70 s to 8.9 min each on 16 vCPUs, summing to 3.8 h.", "HSE06 single point (72 atoms, 6 k-points, spin-polarised): 2.9 min on 16 vCPUs (Intel Xeon).", "HSE06 DFPT permittivity and Born charges with their ground state (72 atoms, 6 k-points, further k-points of its own for the field's response, spin-polarised): 39 min on 32 vCPUs (Intel Xeon).", "Together these used 98 vCPU-hours."]}}